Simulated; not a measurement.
{"formula": "Co4InS8", "space_group": "F-43m", "property": "Bader charges", "method": {"name": "r²SCAN, with Bader's analysis of the density", "program": "our DFT code", "known_error": "In our tests on over 100 crystals, our DFT code's and VASP's mean charges of an element differed by 0.01 e in the median, and by about 0.3 e at most, in perchlorates, where our DFT code's match a calculation with all the electrons."}, "notes": ["Sites are numbered by element in the order of the structure's list, and are given only where an element's atoms differ by 0.05 e or more.", "A Bader charge is not an oxidation state: in a salt it's usually smaller, and in an alloy it also counts how the atoms share the space.", "Our own script averages the atoms' charges, and gives any maximum of the density on a bond between two like atoms of a non-metal or metalloid to those atoms.", "Electrons between the atoms, as in an electride, count as an atom's unless the density has a maximum there."], "caution": "The crystal's structure or ground state is in some doubt; see the notes after the results.", "values": {"mean_charges_e": {"Co": 0.8, "In": 1.3, "S": -0.56}, "charges_of_unlike_sites_e": {"S1": -0.67, "S2": -0.45}, "mean_basin_volumes_Å3": {"Co": 9.4, "In": 18.5, "S": 21.6}}, "structure": {"cell": {"a": 9.714}, "sites": [["Co", "16e", 0.3791, 0.3791, 0.3791], ["In", "4a", 0, 0, 0], ["S", "16e", 0.1437, 0.1437, 0.1437], ["S", "16e", 0.6083, 0.6083, 0.6083]], "relaxed_in": "r²SCAN", "starting_structure": "a calculated one from the Alexandria database"}, "ground_state": {"method": "r²SCAN", "program": "our DFT code", "energy_above_hull_meV_per_atom": 78, "magnetic_order": "ferromagnetic", "kind_of_order_is_decided_in_this_method": false}, "notes_on_the_results": {"notes": ["The remaining notes are on the crystal's structure and ground state.", "The magnetic order is undecided, since the lowest states are too close to rank with confidence. DFT often gives a metal weak moments that the real one lacks, so this one's may not be real.", "The ground state's Fermi level lies less than 0.1 eV below a gap of about 0.8 eV, with 1 hole between them for every 13 atoms."]}, "run_times": {"this_property": ["Our DFT code, r²SCAN single point with Bader charges (13 atoms, 7×7×7 k-mesh, spin-polarised): 88 s on 4 vCPUs (Intel Xeon)."]}}